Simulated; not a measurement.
{"formula": "Rb2BeCl4", "space_group": "P2_1/m", "property": "effective masses", "method": {"name": "r²SCAN+rVV10 without spin–orbit coupling or phonons, as the bare bands' conductivity masses, averaged over each edge's carriers at 300 K", "program": "The DFT code and BoltzTraP2 26.3.1", "known_error": "In our tests against HSE06 with spin–orbit coupling, r²SCAN's mean masses were 8% off for the electrons of 12 semiconductors and 13% off for the holes of nine, which were mostly too light."}, "notes": ["A carrier's mass is the harmonic mean over directions.", "The distance to the next band is the least at one k-point, among the states within 0.1 eV of the edge.", "Values are capped at 50 mₑ. A heavier mass is only rough, and the interpolation's noise can make it far too light.", "Coordinates of k are in the reciprocal axes of the conventional cell.", "The remaining notes are on the crystal's structure and ground state.", "The gap of a halide in r²SCAN+rVV10 is typically 25 to 35% too narrow, by our tests."], "caution": "The crystal's structure or ground state is in some doubt; see the notes after the results.", "values": {"electron_mass_mₑ": 0.43, "electron_masses_by_direction_mₑ": {"at 8° from [10−1]": 0.42, "across that direction": 0.44}, "electron_density_of_states_mass_mₑ": 0.43, "effective_density_of_conduction_states_at_300_K_per_cm3": 7e+18, "conduction_bottom_at": "Γ", "distance_to_the_next_conduction_band_eV": 1.4, "hole_mass_mₑ": 2.1, "hole_masses_by_direction_mₑ": {"along b": 0.73, "along a": 31, "normal to the ab plane": "over 50"}, "hole_density_of_states_mass_mₑ": 6.9, "effective_density_of_valence_states_at_300_K_per_cm3": 4.6e+20, "valence_top_at": "zone-boundary point k = (0.5, 0, 0)", "distance_to_the_next_valence_band_eV": 0.02}, "structure": {"cell": {"a": 6.513, "b": 6.812, "c": 9.153, "beta": 110.02}, "sites": [["Rb", "2e", 0.1985, 0.25, 0.0289], ["Rb", "2e", 0.3448, 0.25, 0.6011], ["Be", "2e", 0.8284, 0.25, 0.2294], ["Cl", "2e", 0.6082, 0.25, 0.3413], ["Cl", "2e", 0.6729, 0.25, 0.9895], ["Cl", "4f", -0.0202, 0.5093, 0.7132]], "relaxed_in": "r²SCAN+rVV10", "starting_structure": "a calculated one, made by putting other elements into a structure from the Materials Project or the Crystallography Open Database and relaxing it with the learned potential PET-OMat"}, "ground_state": {"method": "r²SCAN+rVV10", "program": "dft", "energy_above_hull_meV_per_atom": 13, "magnetic_order": "none"}, "notes_on_the_results": {"notes": ["Holes, whose edge lies at the zone-boundary point k = (0.5, 0, 0): 0.73 mₑ along b, 30.6 along a and over 200 normal to the ab plane, with a harmonic mean of 2.14. Their density-of-states mass, with all bands and valleys, is 6.91 mₑ. At the edge's own wavevector, the next band lies 0.04 eV lower. Among the states within 0.1 eV of the edge, that vertical distance falls to about 0.02 eV.", "The remaining notes are on the crystal's structure and ground state.", "The crystal's relaxation moved far from the starting structure.", "The crystal lies 13 meV per atom above another structure of this formula, one built by analogy with a form of Rb₂ZnCl₄, in space group Pnma."]}, "run_times": {"this_property": ["r²SCAN+rVV10 single point with band energies, 5 runs (14 atoms, 24 k-points): from 6 s (bands at 48 k-points) to 20 s (bands at 320 k-points) on 16 vCPUs (Intel Xeon), summing to 73 s.", "BoltzTraP2, band interpolation and Boltzmann transport (14 atoms, 10 bands, 540 irreducible k-points): 8 s on 4 vCPUs (AMD EPYC).", "Together these used 20 vCPU-minutes."]}}